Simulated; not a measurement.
{"formula": "Nb3Ir2Pd", "space_group": "P4/mmm", "property": "orbital make-up of the electronic states", "method": {"name": "r²SCAN, with Löwdin's projections of the states", "program": "our DFT code", "known_error": "In our tests on 61 crystals, our DFT code and VASP agreed within 0.05 eV on a centre and 1 point on a share nine times in ten, but another choice of orbitals often changes a share by 10 to 60% of itself, and typically moves a centre by 0.1 eV, or by 0.3 for an early metal's d and 0.7 for a metal's p."}, "notes": ["Our DFT code projects the states on free atoms' orbitals, made orthogonal by Löwdin's method, and our own script averages over energy, so counts and shares are approximate.", "A shell's centre is the mean energy of the middle 80% of its filled states, over all its element's atoms, and its marks are the means around their 10% and 90% points. Its count includes its share of the bonds, so a formally empty shell has one too.", "Energies are from the Fermi level, and states are counted down to −12 eV, or −17 for Nb 4d. A shell may have gaps between its marks, so its centre is a mean and needn't be a level. Weight in a distant band can pull a mark far out, and the centre too.", "Densities of states are of both spins, and are converged to about 5%, except beside narrow peaks and in dips. Those at the Fermi level are averaged over about 0.1 eV, so beside a steep edge they take in its tail.", "The rest of the states lies in shells that aren't named, such as most elements' outer s, or in no orbital, as between the atoms. Most metals' empty p shells aren't projected on, so their neighbours' counts and shares take in part of that weight.", "These states are calculated without spin–orbit coupling, which would split Ir 5d."], "structure": {"cell": {"a": 2.839, "c": 11.879}, "sites": [["Nb", "1a", 0, 0, 0], ["Nb", "2g", 0, 0, 0.3263], ["Ir", "2h", 0.5, 0.5, 0.1666], ["Pd", "1d", 0.5, 0.5, 0.5]], "relaxed_in": "r²SCAN", "starting_structure": "a calculated one from the Alexandria database"}, "values": {"filled_shells": {"Nb 4d": {"electrons_per_atom": 4.2, "centre_eV": -2.54, "lower_mark_eV": -5.3, "upper_mark_eV": -0.4}, "Ir 5d": {"electrons_per_atom": 7.8, "centre_eV": -3.28, "lower_mark_eV": -5.2, "upper_mark_eV": -1.1}, "Pd 4d": {"electrons_per_atom": 9.2, "centre_eV": -3.68, "lower_mark_eV": -5.0, "upper_mark_eV": -2.0}}, "states_at_the_fermi_level_per_eV_per_atom": 0.79, "mean_states_per_eV_per_atom_in_ranges_from_the_fermi_level": {"−1.5 to 0 eV": 0.96, "−0.3 to 0 eV": 0.83, "0 to 0.3 eV": 0.73, "0 to 1.5 eV": 0.63}, "shares_at_the_fermi_level_percent": {"Nb 4d": 64, "Ir 5d": 19, "Pd 4d": 5, "the rest": 13}, "states_at_the_fermi_level_per_eV_per_atom_of_its_element": {"Nb 4d": 1.01, "Ir 5d": 0.45, "Pd 4d": 0.23}}, "ground_state": {"method": "r²SCAN", "program": "our DFT code", "energy_above_hull_meV_per_atom": 32, "magnetic_order": "none"}, "notes_on_the_results": {"notes": ["Within 1.5 eV of the Fermi level the density of states, per eV and atom and averaged over about 0.1 eV, is highest (1.10) at −0.75 eV. Within 1.5 eV of the Fermi level it is lowest (0.47) at +0.95 eV."]}, "run_times": {"this_property": ["Our DFT code, r²SCAN single point with density of states (6 atoms, 432 k-points, 3,174-point k-mesh for the density of states): 26 s on 4 vCPUs (AMD EPYC)."]}}